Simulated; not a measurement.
{"formula": "YZrRh", "space_group": "P-62m", "property": "orbital make-up of the electronic states", "method": {"name": "r²SCAN, with Löwdin's projections of the states", "program": "our DFT code", "known_error": "In our tests on 61 crystals, our DFT code and VASP agreed within 0.05 eV on a centre and 1 point on a share nine times in ten, but another choice of orbitals often changes a share by 10 to 60% of itself, and typically moves a centre by 0.1 eV, or by 0.3 for an early metal's d and 0.7 for a metal's p."}, "notes": ["Our DFT code projects the states on free atoms' orbitals, made orthogonal by Löwdin's method, and our own script averages over energy, so counts and shares are approximate.", "A shell's centre is the mean energy of the middle 80% of its filled states, over all its element's atoms, and its marks are the means around their 10% and 90% points. Its count includes its share of the bonds, so a formally empty shell has one too.", "Energies are from the Fermi level, and states are counted down to −12 eV, or −17 for Y 4d and Zr 4d. A shell may have gaps between its marks, so its centre is a mean and needn't be a level. Weight in a distant band can pull a mark far out, and the centre too.", "Densities of states are of both spins, and are converged to about 5%, except beside narrow peaks and in dips. Those at the Fermi level are averaged over about 0.1 eV, so beside a steep edge they take in its tail.", "The rest of the states lies in shells that aren't named, such as most elements' outer s, or in no orbital, as between the atoms. Most metals' empty p shells aren't projected on, so their neighbours' counts and shares take in part of that weight.", "The d shell of Y is wide enough to take in part of the neighbours' states, so its weight in the filled states and at the Fermi level can be too high."], "caution": "The crystal's structure or ground state is in some doubt; see the notes after the results.", "values": {"filled_shells": {"Y 4d": {"electrons_per_atom": 2.0, "centre_eV": -1.88, "lower_mark_eV": -3.5, "upper_mark_eV": -0.2}, "Zr 4d": {"electrons_per_atom": 3.0, "centre_eV": -1.9, "lower_mark_eV": -3.6, "upper_mark_eV": -0.2}, "Rh 4d": {"electrons_per_atom": 8.3, "centre_eV": -2.81, "lower_mark_eV": -3.6, "upper_mark_eV": -2.0}}, "states_at_the_fermi_level_per_eV_per_atom": 1.02, "mean_states_per_eV_per_atom_in_ranges_from_the_fermi_level": {"−1.5 to 0 eV": 0.74, "−0.3 to 0 eV": 1.03, "0 to 0.3 eV": 0.9, "0 to 1.5 eV": 1.1}, "shares_at_the_fermi_level_percent": {"Zr 4d": 40, "Y 4d": 29, "Rh 4d": 11, "the rest": 19}, "states_at_the_fermi_level_per_eV_per_atom_of_its_element": {"Y 4d": 0.89, "Zr 4d": 1.24, "Rh 4d": 0.35}}, "structure": {"cell": {"a": 6.979, "c": 4.747}, "sites": [["Y", "3f", 0.4121, 0, 0], ["Zr", "3g", 0.7406, 0, 0.5], ["Rh", "1a", 0, 0, 0], ["Rh", "2d", "1/3", "2/3", 0.5]], "relaxed_in": "r²SCAN", "starting_structure": "a calculated one from the Alexandria database"}, "ground_state": {"method": "r²SCAN", "program": "our DFT code", "energy_above_hull_meV_per_atom": 59, "magnetic_order": "none"}, "notes_on_the_results": {"notes": ["Within 1.5 eV of the Fermi level the density of states, per eV and atom and averaged over about 0.1 eV, is highest (1.80) at +1.20 eV. Within 1.5 eV of the Fermi level it is lowest (0.41) at −0.85 eV.", "The remaining notes are on the crystal's structure and ground state.", "The crystal lies 59 meV per atom above another structure of this formula, one built by analogy with a form of YRhGe, in space group Pnma."]}, "run_times": {"this_property": ["Our DFT code, r²SCAN single point with density of states (9 atoms, 288 k-points, 1,694-point k-mesh for the density of states): 22 s on 16 vCPUs (AMD EPYC)."]}}